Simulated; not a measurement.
{"formula": "SrMgZnF6", "space_group": "P-31c", "property": "elastic stiffness", "method": {"name": "r²SCAN, from the stresses under strains of about 1% with the atoms relaxed, at 0 K", "program": "dft", "known_error": "In our tests of r²SCAN on semiconductors and insulators without moments, the bulk modulus was typically 6% from the measured one (167 crystals), and the shear modulus 4%, mostly too high (57)."}, "notes": ["The constants are the independent ones, in Voigt's notation, with x along a and y in the plane of a and b.", "The first three moduli are a polycrystal's, as Hill's means of Reuss's and Voigt's bounds, and they give the sound speeds and the Debye temperature. The hydrostatic bulk modulus is a single crystal's, in the limit of zero pressure. The minimum conductivity is Cahill's estimate of what vibrations alone would carry in the same solid fully disordered, at high temperature, and isn't the crystal's.", "An elastically stable crystal can still have unstable vibrations.", "The remaining notes are on the crystal's structure and ground state.", "The gap of a halide in r²SCAN is typically 25 to 35% too narrow, by our tests."], "values": {"bulk_modulus_GPa": 74.5, "shear_modulus_GPa": 29.8, "young_modulus_GPa": 78.8, "poisson_ratio": 0.32, "elastically_stable": true, "elastic_constants_GPa": {"C11": 122, "C12": 62.1, "C13": 56.4, "C33": 88.3, "C44": 40.9, "C15": 14.5}, "density_g_per_cm3": 3.87, "hydrostatic_bulk_modulus_GPa": 73.2, "bulk_modulus_bounds_GPa": [73.2, 75.7], "shear_modulus_bounds_GPa": [26.8, 32.8], "universal_anisotropy_index": 1.1, "bulk_over_shear_modulus": 2.5, "young_moduli_along_x_y_z_GPa": [68.3, 68.3, 53.7], "linear_compressibilities_along_x_y_z_per_TPa": [3.24, 3.24, 7.19], "longitudinal_sound_speed_km_per_s": 5.43, "transverse_sound_speed_km_per_s": 2.77, "mean_sound_speed_km_per_s": 3.11, "debye_temperature_K": 385, "minimum_lattice_thermal_conductivity_W_per_m_K": 1.1}, "structure": {"cell": {"a": 5.268, "c": 10.397}, "sites": [["Sr", "2b", 0, 0, 0], ["Mg", "2c", "1/3", "2/3", 0.25], ["Zn", "2d", "2/3", "1/3", 0.25], ["F", "12i", 0.0065, 0.3696, 0.1439]], "relaxed_in": "r²SCAN", "starting_structure": "a calculated one from the Alexandria database"}, "ground_state": {"method": "r²SCAN", "program": "dft", "energy_above_hull_meV_per_atom": 17, "magnetic_order": "none"}, "run_times": {"this_property": ["r²SCAN relaxation in a fixed cell for the elastic constants, 4 runs (18 atoms, 75 k-points): from 11 s (4 steps) to 15 s (3 steps) on 16 vCPUs (AMD EPYC), summing to 51 s."]}}